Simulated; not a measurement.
{"formula": "Na3PS4", "space_group": "P-42_1c", "property": "the optical frequencies, with the atoms that move in each", "method": {"name": "lattice dynamics at Γ, starting from the crystal as relaxed in r²SCAN-L", "program": "VASP 6.6.1", "run_in": "r²SCAN-L", "as_run": ["VASP calculated the vibrations at Γ from displacements in r²SCAN-L, for the relaxed crystal."], "in_general": "The harmonic frequencies at the zone centre of the primitive cell are calculated in the ground state's own method and magnetic order, for a metal or an insulator. They leave out the longitudinal shift, anharmonicity and the rest of the zone, so they can't show that a crystal is stable. Against 15 or more crystals' measurements, r²SCAN's and HSE06's highest frequency was typically 2 or 3% off, more if soft. Our DFT code gives the force constants, or VASP the forces on displaced atoms, from which our own scripts take them. The scripts impose the crystal's symmetry and the acoustic sum rule, and find the modes."}, "notes": ["VASP calculated the vibrations at Γ from displacements in r²SCAN-L, for the relaxed crystal."], "values": {"lowest_optical_vibration_at_Γ_in_cm⁻¹": 25, "highest_vibration_at_Γ_without_the_longitudinal_shift_in_cm⁻¹": 546}, "structure": {"cell": {"a": 6.896, "c": 7.068}, "sites": [["Na", "2a", 0, 0, 0], ["Na", "4d", 0, 0.5, 0.0836], ["P", "2b", 0, 0, 0.5], ["S", "8e", 0.152, 0.1923, 0.3339]], "relaxed_in": "r²SCAN-L", "starting_structure": "a measured one from the Crystallography Open Database"}, "notes_on_the_results": {"notes": ["Optical vibrations at Γ in cm⁻¹, each with the element that has the largest share of its kinetic energy: 25 (×2, 66% Na), 77 (×2, 74% Na), 78 (89% Na), 95 (84% Na), 99 (×2, 58% S), 100 (55% S), 119 (×2, 63% S), 126 (56% S), 127 (×2, 61% S), 144 (90% S), 155 (90% Na), 155 (×2, 85% Na), 158 (×2, 81% Na), 170 (83% Na), 173 (54% Na), 176 (79% Na), 198 (×2, 74% Na), 202 (×2, 74% Na), 206 (99% S), 209 (98% S), 225 (99% S), 226 (98% S), 265 (88% S), 266 (83% S), 279 (×2, 86% S), 279 (×2, 81% S), 400 (100% S), 401 (100% S), 512 (62% P), 512 (×2, 63% P), 545 (65% P), 546 (×2, 65% P). In a polar crystal these are the transverse frequencies.", "Each element's frequency in cm⁻¹, if one of its atoms moved in every primitive cell, all in step, with the other atoms held, as a root mean square over sites and directions: Na 146, P 437 and S 261. The root mean square of all the frequencies at Γ, with the three acoustic ones as zero, is 257 cm⁻¹."]}, "run_times": {"this_calculation": ["VASP, r²SCAN-L forces in one displaced cell for Γ phonons, 18 runs (16 atoms, 48 k-points): 2.4 to 6.1 min each on 16 vCPUs, summing to 63 min."]}}